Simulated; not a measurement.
{"material": "amorphous SiO₂/largely crystalline HfO₂ with an oxide layer of 75% Ce and 25% V", "family": "dipole layers between amorphous silica and largely crystalline hafnia", "design": {"dopant": "V", "codopant": "Ce", "share": 75}, "added_cations_1e14_per_cm2": {"Ce": 5.44, "V": 1.81}, "method": "Learned potentials made this structure. NEP89 quenched the two films, and PET-MAD relaxed them, and then, with every mass set to 25 u, melted the middle of the stack at 5000 K, held it at 3200 K for 4.5 ps, cooled it to 1400 K in 9 ps and then to 100 K, and relaxed it. r²SCAN at 500 eV (PAW, Γ point, dipole correction) then relaxed it for up to 12 steps, towards 0.12 eV/Å. Atoms tagged 0 stayed where the potentials put them, and those tagged 2 moved as one body. The undoped stacks' and crystalline oxides' values were calculated beforehand in the DFT code, with the same PAW files. A threshold shift is the vacuum step of a blank, which is the same stack with a layer of HfO₂, less this stack's.", "check_against_measurements": "This method missed its check: for six elements, differences between mean shifts were 0.32 V off, where 0.25 was allowed and predicting no change gives 0.44. That supports a large change's direction, and not its size. The other quantities are unchecked. No measured shift was compared for Ce. No measured shift was compared for V.", "limits": "There is no silicon channel, gate metal or fixed charge, and the layer was put at the interface by hand. The potentials have no explicit long-range electrostatics. PET-MAD's energies favour large dipoles more than r²SCAN's do, so it probably exaggerates differences between layers. The slab's free faces can set its gap. The melt's height is fixed by an assumed volume for each oxide, which the added thickness mostly repeats.", "note": "This is one small glass. Its step scatters from glass to glass by 0.6 to 1.2 V, depending on the layer, so only the mean of many is a prediction. A state's shares are as the DFT code divides it among the atoms, and another division would give other shares.", "zero_of_the_shifts": "The blank only adds HfO₂ to HfO₂, which should shift nothing, yet its vacuum step lies 0.26 ± 0.05 V from that of the stack with no layer, for an unknown cause. So the zero of these shifts is unsure by about that much, and those from the blank were mostly more negative than the measured ones.", "threshold_shift_of_all_cells_V": {"mean": -0.461, "standard_error": 0.061, "cells": 122, "mean_from_the_stack_with_no_layer": -0.198}, "r2SCAN": {"vacuum_step_hafnia_less_silica_eV": -1.242, "slab_gap_eV": 1.348, "highest_filled_state_shares": {"O": 0.95, "Si": 0.0, "Hf": 0.05, "V": 0.0, "Ce": 0.0}, "lowest_empty_state_shares": {"O": 0.05, "Si": 0.0, "Hf": 0.0, "V": 0.0, "Ce": 0.95}, "threshold_shift_V": 0.097, "largest_force_left_eV_per_angstrom": 0.103, "dopants": {"Ce": {"effective_coordination_number": 5.38, "oxygen_bond_angstrom": 2.275, "share_of_its_oxygens_on_Si": 0.34, "share_of_its_oxygens_on_Hf": 0.72}, "V": {"effective_coordination_number": 4.1, "oxygen_bond_angstrom": 1.762, "share_of_its_oxygens_on_Si": 0.0, "share_of_its_oxygens_on_Hf": 0.67}}, "Si_O_Si_bridges": 42, "oxygens_on_one_Si": 13, "O_O_bonds": 0}, "structure_from_the_learned_potentials": {"cell_angstrom": [10.5, 10.5, 30.0], "elements": "O O O O O O O O O Si O O Si Si O Si Si Si O O O O O O O Si O O O O O Si O O O O O O O O O O Si Si Si O Si O O O Si O O O Si Si O O Si Si Si O Si O Si Si O O Si O Si Si O Hf O O Hf Hf Hf O O Hf Hf O O O O Hf O O O O Hf Hf Hf Hf Hf O O O O Hf Hf O O O Hf O Hf O O O Hf Hf O O Hf O O Hf O Hf O O O Hf Hf O O O O O O Hf O O O O O O O O O O O O V O Ce O Ce O O O Ce O O Ce O V O O O Ce O O O Ce O", "tags": "0110111011010100010100100010011100100001110011011111110100010000010011112111221212211112112211111122211222221222112122222212122111112212221211111111111111111111111111111", "positions_angstrom": [[2.528, 2.356, 7.977], [4.654, 9.484, 12.92], [9.269, 0.738, 10.572], [9.384, 2.866, 5.704], [7.829, 4.2, 12.174], [3.372, 0.306, 15.661], [8.116, 6.776, 12.052], [5.701, 1.542, 8.362], [4.197, 2.147, 10.388], [1.702, 8.032, 10.127], [9.777, 0.232, 5.974], [0.838, 6.889, 10.896], [1.121, 2.605, 8.751], [7.832, 0.954, 11.338], [4.651, 5.591, 5.435], [5.046, 5.304, 8.589], [5.757, 1.38, 6.75], [9.813, 9.806, 9.985], [10.267, 6.33, 7.79], [8.242, 1.539, 15.537], [6.161, 8.542, 8.092], [0.676, 4.146, 8.595], [5.488, 2.275, 18.589], [8.3, 8.687, 6.423], [2.06, 7.514, 8.575], [2.782, 2.344, 6.359], [9.974, 3.285, 14.699], [6.246, 7.569, 5.649], [6.214, 5.723, 7.557], [9.074, 8.668, 10.819], [0.902, 9.453, 10.051], [8.748, 5.401, 11.605], [2.756, 3.814, 5.671], [6.211, 10.37, 6.275], [6.892, 2.045, 10.586], [10.495, 1.789, 7.91], [9.468, 9.701, 8.429], [2.093, 6.323, 6.266], [4.251, 1.66, 6.137], [4.627, 9.42, 10.05], [1.46, 2.142, 10.254], [5.446, 1.926, 13.998], [6.706, 8.83, 6.595], [8.045, 3.649, 6.291], [3.859, 9.513, 11.504], [1.22, 7.03, 18.945], [3.29, 5.213, 6.253], [6.53, 7.806, 10.662], [4.577, 7.928, 17.567], [4.7, 6.7, 9.361], [2.806, 1.875, 11.133], [5.603, 4.06, 9.448], [8.014, 1.412, 12.902], [1.722, 6.057, 13.476], [1.117, 7.121, 7.304], [5.182, 6.43, 17.304], [1.428, 1.684, 5.71], [7.371, 4.934, 5.463], [9.78, 4.975, 8.556], [0.629, 6.702, 12.494], [6.162, 5.963, 5.952], [6.855, 2.518, 6.314], [9.676, 9.382, 6.858], [8.59, 4.231, 7.731], [10.389, 1.69, 6.278], [5.496, 8.133, 9.511], [3.717, 4.89, 7.784], [0.492, 8.458, 6.613], [3.185, 4.446, 16.673], [9.157, 5.203, 10.039], [5.61, 2.45, 9.694], [7.695, 8.371, 11.647], [3.555, 9.03, 24.565], [0.447, 5.204, 14.847], [8.931, 6.07, 15.029], [1.156, 1.126, 14.451], [1.806, 2.629, 24.135], [1.807, 7.878, 24.133], [5.537, 1.215, 20.384], [7.058, 6.589, 24.502], [2.485, 4.864, 18.03], [3.555, 5.214, 23.035], [5.306, 7.877, 24.134], [2.157, 3.188, 20.064], [0.175, 0.039, 20.906], [6.757, 6.704, 16.944], [1.032, 7.177, 15.62], [0.06, 10.465, 23.034], [0.09, 1.729, 16.846], [3.557, 0.499, 20.911], [0.054, 3.78, 24.559], [5.305, 9.345, 22.745], [1.679, 1.378, 20.361], [8.74, 3.943, 20.145], [5.299, 6.329, 20.435], [4.155, 1.104, 17.444], [8.458, 7.305, 20.428], [8.836, 9.053, 19.616], [0.057, 6.59, 24.501], [3.558, 1.34, 24.507], [1.807, 4.094, 22.743], [8.402, 5.468, 17.044], [8.818, 0.701, 20.269], [8.809, 9.348, 22.741], [1.809, 1.367, 22.553], [8.81, 6.619, 22.547], [8.806, 2.627, 24.128], [0.057, 9.032, 24.559], [7.17, 2.218, 17.322], [7.054, 3.778, 24.554], [5.303, 1.366, 22.547], [7.058, 1.338, 24.498], [8.959, 8.143, 14.797], [1.856, 5.105, 19.924], [5.306, 6.616, 22.55], [7.374, 9.113, 15.762], [5.305, 2.628, 24.128], [8.806, 4.097, 22.74], [8.812, 1.369, 22.545], [0.056, 5.213, 23.033], [1.809, 6.616, 22.55], [7.057, 10.462, 23.032], [10.033, 2.353, 20.045], [3.556, 3.781, 24.561], [8.034, 0.714, 18.35], [7.056, 5.214, 23.033], [3.556, 10.463, 23.039], [9.34, 7.782, 17.073], [1.453, 8.871, 17.226], [7.185, 3.971, 16.044], [5.059, 10.265, 18.867], [3.928, 7.88, 20.411], [1.809, 9.342, 22.741], [8.808, 7.88, 24.13], [8.781, 5.986, 19.037], [3.556, 6.589, 24.505], [0.057, 1.339, 24.505], [5.304, 4.095, 22.739], [6.638, 7.764, 19.839], [7.057, 9.03, 24.558], [3.835, 2.927, 16.59], [7.377, 2.444, 20.481], [7.15, 5.379, 20.951], [0.008, 7.992, 13.319], [10.121, 5.361, 12.554], [6.964, 10.466, 20.939], [10.09, 1.554, 15.368], [7.697, 8.715, 13.331], [1.597, 9.423, 15.052], [10.478, 5.056, 20.852], [3.168, 2.204, 14.378], [7.048, 10.056, 11.503], [0.006, 5.449, 16.939], [8.368, 3.681, 18.181], [3.026, 8.893, 19.037], [10.05, 9.893, 15.232], [5.946, 0.673, 16.531], [6.319, 10.44, 14.13], [2.47, 0.649, 18.571], [0.484, 7.302, 17.336], [5.206, 5.533, 18.648], [2.851, 8.245, 11.265], [2.721, 2.814, 12.446], [6.97, 9.174, 17.905], [3.562, 5.32, 20.928], [4.31, 5.555, 16.23], [2.891, 0.334, 11.637], [7.603, 3.287, 14.029], [2.141, 4.209, 15.421]]}, "structure_after_r2SCAN": {"cell_angstrom": [10.5, 10.5, 30.0], "elements": "O O O O O O O O O Si O O Si Si O Si Si Si O O O O O O O Si O O O O O Si O O O O O O O O O O Si Si Si O Si O O O Si O O O Si Si O O Si Si Si O Si O Si Si O O Si O Si Si O Hf O O Hf Hf Hf O O Hf Hf O O O O Hf O O O O Hf Hf Hf Hf Hf O O O O Hf Hf O O O Hf O Hf O O O Hf Hf O O Hf O O Hf O Hf O O O Hf Hf O O O O O O Hf O O O O O O O O O O O O V O Ce O Ce O O O Ce O O Ce O V O O O Ce O O O Ce O", "tags": "0110111011010100010100100010011100100001110011011111110100010000010011112111221212211112112211111122211222221222112122222212122111112212221211111111111111111111111111111", "positions_angstrom": [[2.528, 2.356, 7.977], [4.674, 9.374, 12.914], [9.312, 0.642, 10.554], [9.384, 2.866, 5.704], [7.746, 4.114, 12.103], [3.334, -0.419, 15.5], [8.28, 6.67, 12.215], [5.701, 1.542, 8.362], [4.189, 2.2, 10.387], [1.734, 7.952, 10.128], [9.777, 0.232, 5.974], [0.96, 6.687, 10.793], [1.121, 2.605, 8.751], [7.833, 0.807, 11.233], [4.651, 5.591, 5.435], [5.046, 5.304, 8.589], [5.757, 1.38, 6.75], [9.883, 9.729, 9.963], [10.267, 6.33, 7.79], [8.324, 0.874, 15.363], [6.161, 8.542, 8.092], [0.676, 4.146, 8.595], [5.562, 1.414, 18.426], [8.3, 8.687, 6.423], [2.06, 7.514, 8.575], [2.782, 2.344, 6.359], [10.014, 2.728, 14.475], [6.246, 7.569, 5.649], [6.214, 5.723, 7.557], [9.224, 8.502, 10.752], [0.967, 9.395, 10.06], [8.755, 5.251, 11.587], [2.756, 3.814, 5.671], [6.211, 10.37, 6.275], [6.874, 1.937, 10.573], [10.495, 1.789, 7.91], [9.468, 9.701, 8.429], [2.093, 6.323, 6.266], [4.251, 1.66, 6.137], [4.748, 9.296, 10.116], [1.456, 2.098, 10.245], [5.477, 1.567, 13.859], [6.706, 8.83, 6.595], [8.045, 3.649, 6.291], [3.908, 9.412, 11.499], [1.259, 6.122, 18.773], [3.29, 5.213, 6.253], [6.723, 7.567, 10.577], [4.714, 7.016, 17.329], [4.714, 6.672, 9.397], [2.811, 1.837, 11.105], [5.636, 4.053, 9.434], [8.04, 1.182, 12.805], [1.914, 5.497, 13.21], [1.117, 7.121, 7.304], [5.348, 5.547, 17.02], [1.428, 1.684, 5.71], [7.371, 4.934, 5.463], [9.78, 4.975, 8.556], [0.818, 6.255, 12.342], [6.162, 5.963, 5.952], [6.855, 2.518, 6.314], [9.676, 9.382, 6.858], [8.59, 4.231, 7.731], [10.389, 1.69, 6.278], [5.606, 8.04, 9.522], [3.717, 4.89, 7.784], [0.492, 8.458, 6.613], [3.304, 3.681, 16.384], [9.095, 5.234, 10.005], [5.614, 2.447, 9.687], [7.836, 8.265, 11.554], [3.731, 7.942, 24.258], [0.637, 4.588, 14.589], [8.99, 5.315, 14.782], [1.085, 0.397, 14.173], [1.982, 1.542, 23.827], [1.982, 6.79, 23.825], [5.688, 0.194, 20.1], [7.233, 5.501, 24.194], [2.677, 4.152, 17.762], [3.731, 4.126, 22.727], [5.482, 6.79, 23.826], [2.271, 2.242, 19.658], [0.343, -0.993, 20.599], [6.918, 5.902, 16.702], [1.291, 6.369, 15.5], [0.235, 9.377, 22.727], [0.249, 1.184, 16.556], [3.714, -0.6, 20.595], [0.229, 2.692, 24.251], [5.48, 8.257, 22.438], [1.778, 0.446, 20.088], [8.942, 2.962, 19.886], [5.465, 5.27, 20.129], [4.202, 0.349, 17.23], [8.609, 6.365, 20.223], [8.966, 8.082, 19.312], [0.232, 5.503, 24.194], [3.733, 0.252, 24.2], [1.982, 3.006, 22.436], [8.587, 4.672, 16.844], [8.985, -0.3, 19.974], [8.984, 8.261, 22.434], [1.984, 0.279, 22.246], [8.985, 5.532, 22.24], [8.982, 1.54, 23.82], [0.233, 7.944, 24.252], [7.304, 1.408, 17.209], [7.229, 2.69, 24.247], [5.478, 0.278, 22.24], [7.233, 0.251, 24.191], [8.913, 7.447, 14.508], [2.037, 4.172, 19.662], [5.482, 5.529, 22.242], [7.363, 8.3, 15.57], [5.48, 1.54, 23.821], [8.981, 3.009, 22.432], [8.987, 0.281, 22.238], [0.231, 4.126, 22.725], [1.984, 5.528, 22.242], [7.232, 9.374, 22.725], [10.225, 1.335, 19.779], [3.732, 2.693, 24.253], [8.121, -0.231, 18.059], [7.231, 4.126, 22.725], [3.732, 9.375, 22.731], [9.422, 6.913, 16.841], [1.502, 8.048, 17.139], [7.237, 3.252, 15.95], [5.211, 9.369, 18.507], [4.039, 6.768, 20.096], [1.985, 8.254, 22.434], [8.983, 6.793, 23.822], [8.964, 5.115, 18.813], [3.732, 5.501, 24.197], [0.232, 0.251, 24.197], [5.479, 3.007, 22.431], [6.785, 6.77, 19.627], [7.232, 7.942, 24.251], [3.867, 2.137, 16.362], [7.584, 1.429, 20.13], [7.32, 4.318, 20.642], [0.216, 7.464, 13.288], [10.205, 5.002, 12.353], [7.128, 9.445, 20.626], [10.149, 1.042, 15.104], [7.964, 8.702, 13.184], [1.537, 8.692, 14.982], [10.659, 4.016, 20.569], [3.239, 1.412, 14.13], [7.116, 9.869, 11.292], [0.151, 4.651, 16.683], [8.625, 2.811, 17.918], [3.239, 8.008, 18.818], [10.05, 9.044, 15.218], [5.978, 0.111, 16.204], [6.489, 10.122, 14.093], [2.58, -0.262, 18.327], [0.582, 6.461, 17.189], [5.428, 4.566, 18.3], [2.858, 8.182, 11.289], [2.666, 2.615, 12.508], [7.162, 8.181, 17.709], [3.781, 4.209, 20.625], [4.487, 4.719, 15.901], [3.002, 0.284, 11.594], [7.625, 3.008, 13.901], [2.242, 3.483, 15.152]]}, "run_times": ["melt and quench of 2 cells with the learned potential PET-MAD, 64 runs (169 atoms): 2,076 to 7,426 s each on 4 vCPUs (AMD EPYC, Intel Xeon).", "r²SCAN relaxation, 126 runs (169 atoms): 527 to 4,284 s each on 16 vCPUs (AMD EPYC, Intel Xeon).", "HSE06 single point, 4 runs (169 atoms): 1,064 to 1,341 s each on 16 vCPUs (AMD EPYC, Intel Xeon).", "r²SCAN relaxation, with no result as it passed its time limit: 21,604 s on 16 vCPUs (Intel Xeon)."]}